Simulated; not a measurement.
{"material": "amorphous As₃₄Ge₁₅Se₅₁", "nominal_atomic_percent": {"As": 34.0, "Ge": 15.0, "Se": 51.0}, "how_its_cells_were_made": "A learned potential (a NEP) cooled 6 melts of about 100 atoms (starting temperature 1200 K) at 0.7 K/ps, under 0.3 GPa, and another, PET-MAD, annealed them. VASP, in r²SCAN+rVV10 without spin, then relaxed each glass's atoms and volume at 0 K. The melts were cooled under a load, which was chosen to bring six trial glasses near their measured densities. So fast a quench leaves more disorder than a real glass has, and the composition may really crystallise or unmix.", "cell": "Number 4 of 6. One cell's values scatter about the glass's.", "atoms_in_the_cell": {"As": 34, "Ge": 15, "Se": 51}, "structure": {"method": "A learned potential's quench, last relaxed in r²SCAN+rVV10 by our DFT code.", "cubic_cell_side_angstrom": 14.311, "positions_angstrom": {"As": [[5.19, 11.4, 6.13], [13.17, 0.4, 7.38], [8.78, 0.16, 11.82], [12.45, 12.44, 6.41], [5.64, 0.09, 4.31], [13.65, 7.45, 12.71], [7.02, 11.61, 4.42], [1.62, 13.77, 8.32], [1.87, 9.92, 8.51], [9.88, 11.26, 2.35], [6.91, 3.82, 2.79], [13.09, 3.47, 4.67], [3.09, 7.63, 3.28], [10.68, 3.87, 5.37], [2.04, 13.26, 4.83], [0.18, 6.02, 7.47], [9.42, 3.51, 3.21], [9.75, 1.08, 3.11], [11.15, 5.92, 10.7], [12.19, 0.81, 2.15], [3.63, 13.84, 3.0], [4.76, 8.18, 7.52], [1.84, 12.0, 11.22], [13.3, 1.01, 5.02], [4.55, 5.4, 12.74], [3.2, 11.96, 9.13], [7.07, 11.59, 7.85], [7.58, 5.16, 10.9], [12.01, 10.31, 1.57], [0.71, 6.43, 9.86], [13.43, 5.35, 11.44], [1.04, 2.84, 9.47], [3.31, 3.13, 12.79], [3.98, 5.89, 7.08]], "Ge": [[4.25, 0.01, 13.83], [4.37, 5.88, 4.66], [8.36, 10.0, 13.51], [10.3, 13.69, 9.08], [2.87, 11.27, 0.71], [5.59, 2.56, 4.51], [6.01, 4.63, 7.73], [2.0, 5.74, 0.57], [5.56, 11.9, 12.66], [9.92, 2.29, 14.17], [11.08, 8.19, 0.71], [8.4, 9.24, 2.5], [0.58, 10.21, 3.44], [12.05, 6.01, 7.74], [6.94, 7.82, 8.6]], "Se": [[4.59, 2.18, 0.29], [3.54, 3.7, 4.1], [7.27, 9.2, 4.56], [8.04, 0.04, 9.55], [8.54, 12.43, 6.11], [8.42, 9.58, 8.08], [9.98, 4.36, 1.01], [10.98, 13.62, 11.33], [14.29, 11.03, 6.72], [5.82, 3.79, 9.96], [0.32, 12.58, 3.3], [6.73, 7.41, 10.93], [6.55, 2.59, 6.67], [2.93, 1.52, 8.8], [0.6, 9.99, 10.53], [13.08, 3.03, 2.32], [0.44, 3.67, 7.23], [9.41, 11.93, 0.11], [6.08, 13.05, 0.35], [12.65, 6.45, 0.35], [1.36, 1.26, 4.92], [6.78, 9.2, 0.77], [3.95, 10.21, 13.15], [3.68, 8.56, 9.61], [4.92, 13.79, 6.55], [1.72, 7.33, 13.12], [11.27, 11.67, 8.39], [7.98, 5.94, 7.61], [11.38, 7.79, 9.17], [2.07, 13.44, 0.08], [6.67, 5.94, 3.87], [6.81, 4.74, 13.14], [1.32, 3.63, 14.03], [11.07, 6.21, 5.53], [10.87, 1.08, 7.53], [12.72, 9.25, 3.59], [9.77, 7.31, 2.5], [11.24, 4.16, 9.0], [7.38, 10.91, 11.54], [9.89, 8.27, 12.94], [4.35, 5.86, 0.77], [8.42, 0.92, 1.17], [2.39, 4.75, 10.05], [11.9, 1.01, 14.11], [1.95, 8.95, 4.98], [1.19, 6.23, 2.74], [1.19, 9.66, 1.17], [9.34, 2.56, 11.91], [0.3, 13.68, 10.31], [4.04, 11.47, 2.8], [4.64, 13.8, 11.5]]}}, "density": {"method": "The volume that VASP's r²SCAN+rVV10 gave after the learned potential's quench.", "known_error": "It was about 4% under the measured density in 32 chalcogenide glasses and films.", "g_per_cm3": 4.34}, "thermal_conductivity": {"method": "Calculated by the harmonic theory of Allen and Feldman, in r²SCAN+rVV10 without spin, by our plane-wave PAW DFT code. That relaxed the cell's atoms again at its volume, to 0.003 eV/Å, and found its force constants by perturbation theory, at 300 eV and Γ. They were interpolated to 4×4×4 wavevectors, with the long-ranged forces of the Born charges. A mode's diffusivity sums its couplings to the others by the heat flux, and we gave that sum's delta function a Gaussian's standard deviation of 0.42 meV, which is four spacings of the lower half of the modes. The modes have Bose–Einstein statistics, and the structure is frozen at every temperature. Anharmonicity, the long free paths of sound waves, any electrons' heat and a film's interfaces are left out.", "known_error": "It usually reads low, and it failed its check on changes. For about 35 chalcogenide glasses and films at room temperature, it gave a median of about 0.75 of the measured value, and 0.6 to 1.15 for eight in ten. Most bulk selenides read about 0.7, as did Ge₂Sb₂Te₅, the best-measured film, while one laboratory's films and two Te-rich glasses mostly read high. It followed the changes among bulk Ge–Ga–Se glasses, but among like tellurides it did worse than assuming none. Other temperatures are unchecked, and many such glasses soften or crystallise below 600 K.", "at_300_k_w_per_m_k": 0.14, "along_x_y_and_z_at_300_k_w_per_m_k": [0.135, 0.141, 0.145], "by_temperature_w_per_m_k": {"100 K": 0.125, "150 K": 0.133, "200 K": 0.137, "250 K": 0.139, "300 K": 0.14, "400 K": 0.141, "500 K": 0.142, "600 K": 0.142}}, "dielectric_response": {"method": "Perturbation theory in r²SCAN+rVV10 by our DFT code, on one shifted k-point, with the ions' part from the harmonic modes at Γ. One soft mode can dominate that part in a cell.", "known_error": "These weren't checked against measurements, and defect levels in a quenched cell's gap can inflate them. In 99 chalcogenide cells the electronic constant was a median 6% above that of a method in VASP, and the static one 9%. In this cell, the program warned that the k-points may be too few for this response.", "electronic_dielectric_constant": 7.89, "static_dielectric_constant": 10.5, "mean_born_charges_e": {"As": 0.85, "Ge": 2.33, "Se": -1.25}}, "run_times": ["r²SCAN+rVV10 relaxation, perturbation theory with a field and Allen–Feldman sums in our DFT code (100 atoms): 903 s on 16 vCPUs (AMD EPYC)."]}